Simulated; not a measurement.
{"formula": "YZnGe", "space_group": "P6_3/mmc", "property": "Seebeck coefficient against doping and temperature", "of": {"carriers": "holes"}, "method": {"name": "Boltzmann equation at a constant relaxation time, on HSE06's bands with spin–orbit coupling, as our own script fitted them to its levels and r²SCAN's", "program": "The DFT code and BoltzTraP2 26.3.1", "known_error": "In our tests on five undoped semimetals at 300 K, it had the wrong sign in two, and missed the measured coefficients by 8 to 79 μV/K, while it gave another, Fe₂VAl, a false gap of about 1 eV. In later tests with the DFT code on ScAs and WSi₂, whose bands overlap by over 1 eV, it had the right signs, and missed their small coefficients by up to 7 μV/K. Our only test on a doped crystal whose bands overlap by over 0.1 eV in r²SCAN was Cu₃SbSe₄, which is really a semiconductor, and there it missed measured coefficients by up to 370 μV/K. Our checks add no k-points between the lines that a note describes, so a value can occasionally be off by several times what they show, above all where many bands cross near an edge, as in a supercell."}, "notes": ["Each mass is that of one parabolic band with as many holes and the same conductivity or Seebeck coefficient. Those are of the holes alone, and count the undoped crystal's own among them.", "The values without an axis are for grains of all orientations side by side.", "While one sign of carrier conducts, the coefficient depends on how the relaxation time changes with energy, and not on its length. The second set of values has scattering in proportion to the density of states, which in doped crystals missed measurements by more, nearly always falling short, and sometimes had the wrong sign. Among undoped semimetals it had the measured sign in CoSi, NbP, NbAs, TaAs and ScAs, but on r²SCAN's bands not in Fe₂VAl.", "Doping only moves the Fermi level in the static crystal's bands, which is crude at 10²¹ per cm³. Phonon drag and polarons are left out, and whether the crystal can be so doped or so heated isn't calculated."], "caution": "Some of these results are doubtful; see the notes after them.", "values": {"net_doping_per_cm3": [1e+18, 1e+19, 1e+20, 1e+21], "seebeck_coefficient_microvolt_per_K": {"300 K": [-8, -8, -8, -6], "600 K": [-14, -14, -14, -13], "900 K": [-19, -19, -19, -18]}, "seebeck_coefficient_with_scattering_by_density_of_states_microvolt_per_K": {"300 K": [-3, -3, -3, -4], "600 K": [-4, -4, -5, -12], "900 K": [-5, -5, -6, -17]}, "seebeck_coefficient_by_axis_microvolt_per_K": {"a": {"300 K": [-9, -9, -9, -8], "600 K": [-17, -17, -17, -16], "900 K": [-24, -24, -24, -21]}, "c": {"300 K": [-3, -3, -2, 0], "600 K": [-3, -3, -3, -5], "900 K": [-2, -2, -2, -8]}}, "conductivity_over_relaxation_time_1e18_per_ohm_m_s": {"300 K": [160, 160, 160, 140], "600 K": [160, 160, 160, 140], "900 K": [160, 160, 160, 140]}, "conductivity_over_relaxation_time_by_axis_1e18_per_ohm_m_s": {"a": {"300 K": [190, 190, 180, 160], "600 K": [190, 190, 180, 160], "900 K": [190, 190, 180, 160]}, "c": {"300 K": [100, 100, 100, 100], "600 K": [100, 100, 100, 100], "900 K": [100, 100, 100, 98]}}, "undoped_seebeck_coefficient_microvolt_per_K": {"300 K": -8, "600 K": -14, "900 K": -19}, "undoped_seebeck_coefficient_with_scattering_by_density_of_states_microvolt_per_K": {"300 K": -3, "600 K": -4, "900 K": -5}, "undoped_seebeck_coefficient_by_axis_microvolt_per_K": {"a": {"300 K": -9, "600 K": -17, "900 K": -24}, "c": {"300 K": -3, "600 K": -3, "900 K": -2}}, "undoped_conductivity_over_relaxation_time_1e18_per_ohm_m_s": {"300 K": 160, "600 K": 160, "900 K": 160}, "undoped_conductivity_over_relaxation_time_by_axis_1e18_per_ohm_m_s": {"a": {"300 K": 190, "600 K": 190, "900 K": 190}, "c": {"300 K": 100, "600 K": 100, "900 K": 100}}, "undoped_carriers_of_each_sign_per_cm3": {"300 K": 1.2e+21, "600 K": 1.2e+21, "900 K": 1.2e+21}, "fermi_level_below_the_valence_band_top_eV": {"300 K": [1.05, 1.05, 1.06, 1.2], "600 K": [1.05, 1.05, 1.07, 1.2], "900 K": [1.06, 1.06, 1.07, 1.2]}, "conductivity_mass_in_electron_masses": {"300 K": [0.49, 0.49, 0.49, 0.54], "600 K": [0.49, 0.49, 0.5, 0.55], "900 K": [0.51, 0.51, 0.51, 0.57]}, "seebeck_mass_in_electron_masses": {"300 K": [0.44, 0.44, 0.45, 0.48], "600 K": [0.44, 0.44, 0.44, 0.43], "900 K": [0.43, 0.43, 0.43, 0.43]}, "overlap_of_these_bands_eV": 1.53}, "structure": {"cell": {"a": 4.189, "c": 15.889}, "sites": [["Y", "2a", 0, 0, 0], ["Y", "2b", 0, 0, 0.25], ["Zn", "4f", "1/3", "2/3", 0.1464], ["Ge", "4f", "1/3", "2/3", 0.6146]], "relaxed_in": "r²SCAN", "starting_structure": "a calculated one from the Materials Project"}, "ground_state": {"method": "r²SCAN", "program": "dft", "energy_above_hull_meV_per_atom": 0, "magnetic_order": "none"}, "notes_on_the_results": {"notes": ["The bands are r²SCAN's, corrected by a fit to HSE06's own levels at 50 k-points. Near the edges the fit misses a point that is left out of it by about 8 meV, on average.", "The bands have an overlap of 1.53 eV, against an overlap of 1.33 eV in r²SCAN with spin–orbit coupling. A narrow gap or an overlap can change much with the method, and these results with it. HSE06 was made self-consistent on a thin k-mesh, which can widen a narrow gap by about 0.05 eV.", "The sums count the calculated bands' states within 1.2 eV of the band edges, with BoltzTraP2's limit on the Fermi function's argument (fd._FD_XMAX) set to 60. For the second set, our script finds the mean squared velocity at each energy in bins of 0.005 meV, on up to eight randomly shifted k-meshes.", "BoltzTraP2 interpolated the bands from 1,764 k-points that symmetry leaves distinct, and misses further points in and around the overlap by about 2 meV. The crystal's lattice planes lie up to 15.9 Å apart, so each k-point near a band edge was put on a line of 12 across the zone, at right angles to those planes. As a check, the sums were repeated with lines of half as many, and with a Fourier series that is smoother from one line to the next, and on a coarser mesh of the interpolated bands, each time with other random shifts. That changes the given tables of Seebeck coefficients and conductivities by 4% or less, with a coefficient's size taken as at least 86 μV/K and at most 500.", "If the real crystal has a gap, even HSE06 may leave it too narrow or closed, since the structure was relaxed without one, which can move the bonds that set it.", "The undoped crystal's own electrons and holes change the coefficient by 10 μV/K or more up to 10²¹ per cm³ at 300 K, up to 10²¹ at 600 K and up to 10²¹ at 900 K, and the second set's often at heavier doping and lower temperature too. Those values, of which some even have their sign reversed, hang on the overlap, and on giving electrons and holes the same relaxation time.", "The undoped values hang on the overlap, and the coefficient above all on the assumption that electrons and holes have the same relaxation time.", "No doping that was calculated gives the coefficient the carriers' own sign, so they have no power factor.", "The remaining notes are on the crystal's structure and ground state.", "Learned potentials relaxed some other structures of this formula and put them higher, and DFT didn't calculate them, so one may still be lower."]}, "run_times": {"this_property": ["r²SCAN+SOC single point with band energies, 26 runs (12 atoms, 300 k-points): from 15 s (bands at 8 k-points) to 92 s (bands at 87 k-points) on 16 vCPUs, summing to 21 min.", "Gaussian-process model of a hybrid's correction to the bands, 4 runs: 1 to 2 s each on 4 vCPUs (AMD EPYC), summing to 7 s.", "HSE06+SOC single point with band energies, 6 runs (12 atoms, 32 k-points, light settings): from 3.9 min (bands at 6 k-points) to 8.9 min (bands at 9 k-points) on 32 vCPUs (AMD EPYC), summing to 34 min.", "BoltzTraP2, band interpolation and Boltzmann transport, 4 runs (12 atoms, 23 bands): from 1.8 min to 3.0 min (both of those: 1,764 irreducible k-points) on 4 vCPUs (AMD EPYC), summing to 9.3 min.", "Together these used 24 vCPU-hours."]}}